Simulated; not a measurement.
{"formula": "RhPt5Zn6", "space_group": "P2/m", "property": "relaxed structure and formation energy", "method": {"name": "r²SCAN", "program": "our DFT code", "known_error": "On alloys and other crystals with few anions or none in our tests, it missed measured formation enthalpies by 0.05 eV per atom and volumes by 1.5% on average. Its competing phases and elements may have used any of our builds. Put on one zero, their energies agreed within 0.13 meV per atom in nine of ten, but about one magnetic run in fifty ended in another state."}, "notes": ["A learned potential took the relaxation's first steps, and DFT finished it. No distortion of lower symmetry was looked for, except any that an order of spins or orbitals brings, so the crystal may be unstable against one.", "The values with spin–orbit coupling rest on a further run, with no atom moved. All the others leave it out. In our tests on six compounds, our DFT code and VASP differed by 0.01 eV per atom on average in the coupling's effect on the formation energy.", "The hull is built from a list of measured and predicted phases of these elements, in the same method. Most of those were relaxed by a learned potential and then loosely by DFT, which in a few left the potential's cell as it was.", "In our tests the cohesive energies of 22 transition metals missed by 0.4 eV per atom on average, and a compound carries its elements' errors in proportion.", "The states at the Fermi level are averaged over about 0.1 eV.", "A label such as Pt1 counts that element's sites, in the structure's order.", "The formation energy is relative to fcc Rh, fcc Pt and hcp Zn.", "Our list of phases has no other structure of this formula, so none was compared."], "structure": {"cell": {"a": 4.427, "b": 5.775, "c": 6.679, "beta": 100.59}, "sites": [["Rh", "1a", 0, 0, 0], ["Pt", "1b", 0, 0.5, 0], ["Pt", "2m", 0.335, 0, 0.6675], ["Pt", "2n", 0.3322, 0.5, 0.665], ["Zn", "2j", 0.5, 0.2468, 0], ["Zn", "4o", 0.1645, 0.2473, 0.3298]], "relaxed_in": "r²SCAN", "before_relaxation": {"source": "a calculated one from the Alexandria database", "space_group": "P2/m", "cell": {"a": 4.492, "b": 5.818, "c": 6.745, "beta": 99.95}, "sites": [["Rh", "1a", 0, 0, 0], ["Pt", "1b", 0, 0.5, 0], ["Pt", "2m", 0.3352, 0, 0.667], ["Pt", "2n", 0.3321, 0.5, 0.6646], ["Zn", "2j", 0.5, 0.2468, 0], ["Zn", "4o", 0.1643, 0.2472, 0.3296]]}}, "values": {"formation_energy_eV_per_atom": -0.601, "energy_above_hull_meV_per_atom": 14, "cohesive_energy_eV_per_atom": 4.16, "band_gap_eV": 0.0, "states_at_fermi_level_per_eV_per_atom": 0.24, "unenhanced_sommerfeld_coefficient_mJ_per_K2_per_mol_of_atoms": 0.58, "density_g_per_cm3": 14.55, "volume_Å3_per_atom": 13.99, "magnetic_order": "none", "formation_energy_with_spin_orbit_eV_per_atom": -0.572, "band_gap_with_spin_orbit_eV": 0.0, "states_at_fermi_level_with_spin_orbit_per_eV_per_atom": 0.25, "dimensions_of_bonding": 3, "is_polar": false, "nearest_neighbours_Å": {"Rh–Zn": 2.61, "Pt–Zn": 2.63}, "neighbours": {"Rh": "8 Zn (4 at 2.61 and 4 at 2.63 Å) and 4 Pt at 2.89 Å [cuboctahedron]", "Pt1": "8 Zn (4 at 2.63 and 4 at 2.65 Å), 2 Rh at 2.89 Å and 2 Pt at 2.89 Å [cuboctahedron]", "Pt2": "8 Zn (4 at 2.63, 2 at 2.64 and 2 at 2.66 Å), 3 Pt at 2.89 Å and 1 Rh at 2.89 Å [cuboctahedron]", "Pt3": "8 Zn (2 at 2.64 and 6 at 2.66 Å) and 4 Pt (1 at 2.88 and 3 at 2.89 Å) [cuboctahedron]", "Zn1": "6 Pt (2 at 2.63, 2 at 2.65 and 2 at 2.66 Å), 2 Rh at 2.63 Å and 4 Zn (1 at 2.85, 2 at 2.87 and 1 at 2.92 Å)", "Zn2": "1 Rh at 2.61 Å, 7 Pt (2 at 2.63, 2 at 2.64 and 3 at 2.66 Å) and 4 Zn (1 at 2.86, 1 at 2.87 and 2 at 2.92 Å)"}, "lowest_mixture_of_other_formulas": [{"formula": "PtZn", "space_group": "P4/mmm", "share_of_atoms": 0.667, "formation_energy_eV_per_atom": -0.632, "structure_is_from": "the Materials Project"}, {"formula": "RhPtZn2", "space_group": "Fm-3m", "share_of_atoms": 0.333, "formation_energy_eV_per_atom": -0.58, "structure_is_from": "the Materials Project"}], "energy_above_that_mixture_meV_per_atom": 14}, "notes_on_the_results": {"notes": ["No lower state came from starting with parallel or opposed spins."]}, "run_times": {"relaxation_and_ground_state": ["The learned potential PET-MAD, first guess at the structure, which DFT may not use (12 atoms): 11 s on 4 vCPUs (Intel Xeon).", "Our DFT code, r²SCAN single point, 3 runs (12 atoms): from 11 s to 19 s (both of those: 192 k-points, light settings) on 4 vCPUs (AMD EPYC), summing to 46 s.", "Our DFT code, r²SCAN single point, 8 runs: from 10 s (12 atoms, 192 k-points, spin-polarised, light settings) to 36 s (24 atoms, 96 k-points, spin-polarised, light settings) on 16 vCPUs, summing to 2.7 min.", "Our DFT code, r²SCAN relaxation, 2 runs (12 atoms): 14 s (270 k-points, 6 steps) and 14 s (528 k-points, 4 steps) on 16 vCPUs (AMD EPYC).", "Our DFT code, r²SCAN single point with band energies (12 atoms, 270 k-points, bands at 400 k-points): 17 s on 16 vCPUs (AMD EPYC).", "Our DFT code, r²SCAN single point with density of states (12 atoms, 126 k-points, 1,008-point k-mesh for the density of states): 15 s on 16 vCPUs (AMD EPYC).", "Our DFT code, r²SCAN+SOC single point with density of states (12 atoms, 126 k-points, 1,008-point k-mesh for the density of states): 58 s on 16 vCPUs (AMD EPYC).", "Together these used 79 vCPU-minutes."]}}